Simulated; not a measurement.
{"formula": "Cu6GeWS8", "space_group": "P6_3mc", "property": "surface energy and band edges", "of": {"face": "(2 1 -3 0)", "termination": "CuS (out of Cu2Ge2S4), with half a plane of Cu2S2 at 0.46 Å, CuS (out of CuWS2) at 0.86 Å, half a plane of Cu4S4 at 1.23 Å, WS (out of CuWS2) at 1.64 Å, half a plane of Cu2S2 at 2.06 Å, CuGe2S3 (out of Cu2Ge2S4) at 2.46 Å and Cu2S2 at 2.89 Å beneath it as cut"}, "method": {"name": "r²SCAN on a slab", "program": "dft"}, "notes": ["The cut isn't flat, but goes round some atoms.", "The slab is bare and stoichiometric. A learned potential (PET-OMat) chose its cut and starting positions, from which r²SCAN relaxed it, with its middle held.", "The values leave out spin–orbit coupling.", "The remaining notes are on the crystal's structure and ground state.", "r²SCAN puts Cu's and Ag's filled d levels too high, so such a compound's gap is typically 0.6 to 1.1 eV too narrow, and can close."], "caution": "Some of these results are doubtful; see the notes after them.", "structure": {"cell": {"a": 7.516, "c": 12.354}, "sites": [["Cu", "6c", 0.1615, 0.8385, 0], ["Cu", "6c", 0.4968, 0.5032, 0.2487], ["Ge", "2a", 0, 0, 0.2471], ["W", "2b", "1/3", "2/3", 0.8762], ["S", "2a", 0, 0, 0.429], ["S", "2b", "1/3", "2/3", 0.6938], ["S", "6c", 0.164, 0.836, 0.1851], ["S", "6c", 0.4969, 0.5031, 0.9363]], "relaxed_in": "r²SCAN", "starting_structure": "a measured one from the Crystallography Open Database", "slab": {"atoms": 160, "thickness_A": 12.3, "surface_cell": {"a": 12.35, "b": 19.89, "gamma": 90.0}}}, "values": {"surface_energy_J_per_m2": null, "ionisation_energy_eV": null, "electron_affinity_eV": null}, "ground_state": {"method": "r²SCAN", "program": "dft", "energy_above_hull_meV_per_atom": 0, "magnetic_order": "none"}, "notes_on_the_results": {"notes": ["More than 3.5 Å below the face, neighbouring atoms move 0.5 Å against each other as the slab relaxes, so it may no longer be a piece of this crystal. So its figures are unreliable, and none is given as a value.", "The cut breaks 9.8 Cu–S (2.31 to 2.32 Å) bonds per nm², besides 2.4 Cu–W (2.71 Å) contacts, for the two new faces together."], "on_the_method": {"known_error": "None applies, since it gives no value."}}, "run_times": {"this_property": ["The learned potential PET-OMat, first guess at the structure, which DFT may not use (32 atoms): 10 s on 4 vCPUs (Intel Xeon).", "The learned potential PET-OMat, screening and relaxations of candidate slabs, 7 runs: from 11 s (at most 128 atoms) to 12 min (at most 128 atoms, 10 faces) on 16 vCPUs, summing to 26 min.", "r²SCAN relaxation in a fixed cell, 5 runs (cell with vacuum): from 33 s (64 atoms, 6 k-points, 5 steps) to 3.5 min (96 atoms, 9 k-points, 6 steps) on 16 vCPUs, summing to 8.8 min.", "r²SCAN single point (160 atoms, 4 k-points, cell with vacuum): 8 s on one H100 GPU.", "r²SCAN single point, 9 runs: from 15 s (32 atoms, 18 k-points) to 3.5 min (32 atoms, 384 k-points) on 4 vCPUs, summing to 13 min.", "r²SCAN single point, 11 runs: from 19 s (64 atoms, 6 k-points, cell with vacuum) to 9.6 min (96 atoms, 32 k-points, cell with vacuum) on 16 vCPUs, summing to 29 min.", "r²SCAN single point (192 atoms, 16 k-points, cell with vacuum): 12 min on 32 vCPUs (Intel Xeon).", "r²SCAN single point with band energies, 2 runs (96 atoms, cell with vacuum): 2.2 min (6 k-points, bands at 14 k-points) and 2.5 min (8 k-points, bands at 15 k-points) on 16 vCPUs (AMD EPYC).", "r²SCAN single point with band energies, 2 runs (32 atoms, bands at 1 k-point): 23 s (18 k-points) and 34 s (48 k-points) on 4 vCPUs (Intel Xeon).", "HSE06 single point with band energies (32 atoms, 48 k-points, bands at 1 k-point): 5.6 min on 32 vCPUs (Intel Xeon).", "HSE06 single point, 2 runs (64 atoms, cell with vacuum): 49 s (2 k-points) and 5.1 min (9 k-points) on 16 vCPUs (AMD EPYC).", "Together these used 30 vCPU-hours and 8 s of an H100.", "These runs were for 5 cuts of its faces together."]}}